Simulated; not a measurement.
{"formula": "SrSi7N10", "space_group": "Pc", "property": "point defect", "of": {"defect": "interstitial H"}, "method": {"name": "HSE06 supercell at one k-point, with the atoms held where r²SCAN left them after a search in PBEsol, and corrected for its size", "program": "VASP 6.6.1, with our DFT code for the band gap and the permittivities, and pydefect 0.10.1 for the correction", "known_error": "Hydrogen's levels were 0.09 eV from measured ones on average in eight semiconductors, though in wide gaps it came out deep where a shallow state is also seen."}, "notes": ["Charges from +1 to −1 were calculated, in a supercell of 72 atoms whose images lie 9.6 Å apart. There, at one mean-value k-point, away from Γ, VASP relaxed eleven defect structures with PBEsol, and then, with r²SCAN, the best at each charge that the defect held. A relaxation stops, often at its first step in the second functional, once it is predicted to gain under 4 meV more in the first or 8 meV in the second, and that gain is counted. One that runs out of steps may have up to 50 meV left. The size correction (after Kumagai and Oba) uses a static permittivity of 9 to 25 by axis.", "Only its likeliest places were calculated, so a lower one may have been missed. Only the nearest neighbours are listed, so longer bonds may be left out.", "The remaining notes are on the crystal's structure and ground state.", "The gap in r²SCAN is typically 20 to 30% too narrow, by our tests."], "caution": "Some of these results are doubtful; see the notes after them.", "structure": {"cell": {"a": 6.835, "b": 6.729, "c": 9.61, "beta": 106.11}, "sites": [["Sr", "2a", 0.005, 0.0507, 0.0054], ["Si", "2a", 0.1015, 0.3761, 0.3556], ["Si", "2a", 0.2852, 0.3654, 0.6721], ["Si", "2a", 0.4121, 0.0258, 0.3372], ["Si", "2a", 0.467, 0.3708, 0.9773], ["Si", "2a", 0.5972, 0.0267, 0.649], ["Si", "2a", 0.6548, 0.3805, 0.2811], ["Si", "2a", 0.8419, 0.395, 0.5913], ["N", "2a", 0.0635, 0.3821, 0.532], ["N", "2a", 0.2037, 0.156, 0.3335], ["N", "2a", 0.2471, 0.416, 0.8405], ["N", "2a", 0.3827, 0.1317, 0.6879], ["N", "2a", 0.4524, 0.4619, 0.1411], ["N", "2a", 0.5043, 0.1175, 0.9931], ["N", "2a", 0.6319, 0.1298, 0.3006], ["N", "2a", 0.6644, 0.4986, 0.4406], ["N", "2a", 0.7952, 0.1659, 0.6437], ["N", "2a", 0.872, 0.422, 0.2263]], "relaxed_in": "r²SCAN", "starting_structure": "a calculated one from the Materials Project"}, "values": {"host_band_gap_eV": 5.32, "stable_charges": [1, -1], "transition_levels": [{"charges": "+1/-1", "above_valence_band_eV": 3.12, "below_conduction_band_eV": 2.2}]}, "ground_state": {"method": "r²SCAN", "program": "our DFT code", "energy_above_hull_meV_per_atom": 16, "magnetic_order": "none"}, "notes_on_the_results": {"notes": ["VASP then ran HSE06 on three of the defect's structures and on the perfect cell, with the atoms held. Those are the states that were stable in r²SCAN or might become so, and the hybrid hasn't tested any other charge. The valence-band top is the perfect cell's highest level, moved by r²SCAN's step from its k-point to the true top, and the gap of 5.3 eV is HSE06's by our DFT code.", "As the Fermi level rises through the gap, the defect's charge goes from +1 to −1. (+1/−1) lies 3.12 eV above the valence-band top and 2.20 eV below the conduction-band bottom. It takes more than one electron at once (negative U), and there the charge 0 lies 1.19 eV higher.", "Counting from the valence-band top, the study from r²SCAN's energies, in the same gap, has (+1/−1) at 3.10 eV.", "At a charge of +1, it has 1 N at 1.05 Å. At a charge of −1, it has 2 Si at 1.64 to 1.73 Å.", "HSE06 often makes so wide a gap too narrow, by a few tenths of an eV or, in the widest, by over 2 eV, so levels may lie further from one edge or both than is given, and one just inside the true gap may be missed."]}, "run_times": {"this_property": ["Our DFT code, r²SCAN single point (36 atoms, 24 k-points): 22 s on 4 vCPUs (AMD EPYC).", "Our DFT code, HSE06 single point with band energies (36 atoms, 12 k-points, bands at 1 k-point): 1.8 min on 16 vCPUs (AMD EPYC).", "Our DFT code, r²SCAN single point with band energies (36 atoms, 48 k-points, bands at 4 k-points): 13 s on 16 vCPUs (AMD EPYC).", "Our DFT code, r²SCAN DFPT Γ-point phonons, permittivity and Born charges with their ground state (36 atoms, 24 k-points, further k-points of its own for the field's response): 1.7 min on 16 vCPUs (AMD EPYC).", "pydefect, finite-size charge corrections, 13 runs: 2 to 4 s each on 4 vCPUs (AMD EPYC), summing to 35 s.", "Its runs, timed or not, include those on the perfect crystal, and the semilocal search for the defect's structures."]}}